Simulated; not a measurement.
{"formula": "HgGa2Se4", "space_group": "I-4", "property": "Bader charges", "method": {"name": "r²SCAN+rVV10, with Bader's analysis of the density", "program": "our DFT code", "known_error": "In our tests on over 100 crystals, our DFT code's and VASP's mean charges of an element differed by 0.01 e in the median, and by about 0.3 e at most, in perchlorates, where our DFT code's match a calculation with all the electrons."}, "notes": ["A Bader charge is not an oxidation state: in a salt it's usually smaller, and in an alloy it also counts how the atoms share the space.", "Our own script averages the atoms' charges, and gives any maximum of the density on a bond between two like atoms of a non-metal or metalloid to those atoms.", "The values leave out spin–orbit coupling.", "The remaining notes are on the crystal's structure and ground state.", "The gap in r²SCAN+rVV10 is typically 20 to 30% too narrow, by our tests.", "With spin–orbit coupling a gap in r²SCAN+rVV10 is usually too narrow, so it needn't be nearer the real one than the gap without."], "structure": {"cell": {"a": 5.756, "c": 10.782}, "sites": [["Hg", "2a", 0, 0, 0], ["Ga", "2b", 0, 0, 0.5], ["Ga", "2c", 0, 0.5, 0.25], ["Se", "8g", 0.2227, 0.24, 0.64]], "relaxed_in": "r²SCAN+rVV10", "starting_structure": "a calculated one from the Materials Project"}, "values": {"mean_charges_e": {"Hg": 0.42, "Ga": 1.07, "Se": -0.64}, "mean_basin_volumes_Å3": {"Hg": 25.8, "Ga": 14.6, "Se": 30.9}}, "ground_state": {"method": "r²SCAN+rVV10", "program": "our DFT code", "energy_above_hull_meV_per_atom": 0, "magnetic_order": "none"}, "run_times": {"this_property": ["Our DFT code, r²SCAN+rVV10 single point with Bader charges (7 atoms, 245 k-points): 30 s on 4 vCPUs (AMD EPYC)."]}}